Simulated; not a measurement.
{"step": "C2H4* → 2 CH2*", "face": "Rh(100)", "about": "Part of a network of reactions for the thermal atomic layer deposition of Rh on itself. The slab was cut from the crystal at rev-vdW-DF2's lattice (a = 3.811 Å), and is 7.6 Å thick, with its lowest 60% of atoms held. In rev-vdW-DF2 its surface energy is 14% above that of the lowest face that was tried, (111). In rev-vdW-DF2's tests of this slab with Cl, CO and an adatom, a finer k-mesh than the energies' moved an energy of adsorption by up to 0.01 eV (0.6%), a wider cell (where the site was the same) by 0.007 eV (0.4%), and more held layers by 0.02 eV (1.1%), where the percentages are of those energies' mean size.", "method": "Plane-wave PAW DFT in our DFT code. rev-vdW-DF2 made the structures and vibrations, from starts that learned potentials proposed, and r²SCAN+rVV10, optB88-vdW and RPBE are single points on those structures. optB88-vdW is close kin to rev-vdW-DF2, so their agreement shows little, and RPBE has no dispersion, so it binds large fragments too weakly. A star marks what is adsorbed. Each fragment is alone in its cell on a clean face, where a film that grows is crowded and rough. Energies are electronic, with no zero-point energy unless they say so. The slab is Rh80, with its lowest 48 atoms held, in a cell of 1.16 nm² by 22.5 Å, with a dipole correction. Its k-mesh is 2×2 shifted for structures and 3×3 for energies, which are extrapolated from a Gaussian smearing of 0.2 eV. Each energy had a search for lower electronic states. rev-vdW-DF2's also tested for a magnet, and the other methods have spin only where it found one. Wavenumbers are with the slab held still, so by the reduced mass the stretch of a bond to one of its atoms is too low, by up to about half where that atom is much the lighter. Reactants and products are each at their lowest found, and apart, from runs that aren't among those timed here. Free molecules and solids were relaxed in rev-vdW-DF2 too, in cells and meshes of their own, and each method has one cutoff for them and the slab. Atoms count as bonded within 1.22 times the sum of their covalent radii plus 0.1 Å, and hollows of different stacking aren't told apart.", "search": "The learned potential PET-MAD began 18 scans and 40 guesses with the bonds half made, and refined the lowest, which it also tried at 24 other places. Another learned potential climbed from 32 copies of the lowest tops. DFT tried 2 of the lowest paths, and a lower one may exist. Moves between sites and conformers are taken to be faster than the step. One calculator jumped between all these structures, which is the likely cause of any warning on its trajectory's energy.", "known_errors": ["Against 15 barriers of small molecules on Ru, Rh, Ir and NiAl, derived from measurements (three are those of functionals that match molecular beams, one of them RPBE), the mean absolute error was 0.41 eV (46% of the mean size) in rev-vdW-DF2, 0.50 (55%) in r²SCAN+rVV10, 0.35 (39%) in optB88-vdW and 0.16 (18%) in RPBE. On average rev-vdW-DF2 put the 7 from the gas 0.56 eV (77%) too low, the 5 splittings on the surface 0.29 eV (31%) too low and the 3 recombinations 0.28 eV (22%) too high. In rev-vdW-DF2, 29 differences between them of over 0.2 eV (0.87 on average) were 58% off, and 86% had the right sign. So rev-vdW-DF2 missed our pass mark (0.2 eV and 25%, with differences under 50% off and 85% right in sign). RPBE met it. Trends between faces are barely tested. No measured case had a halogen, a precursor or a large ligand, or was on Mo or a silicide.", "A random 162 steps were searched again on PET-MAD alone, about three times as hard and from another seed. In rev-vdW-DF2 its top was over 0.1 eV lower (about 14% of a typical barrier) in 24, and that much higher in 11. Only 10 of the lower ones were converged saddles that lead to the products, and those were at most 0.5 eV lower.", "As a test of the program alone, VASP made r²SCAN+rVV10 single points on the same structures for 1099 steps of smaller fragments without spin. Its barriers differed from our DFT code's by a mean 0.004 eV (0.6% of their mean size), and by at most 0.03."], "outcome": "The top is a saddle that was converged on DFT's forces, with a negative curvature along its mode. DFT relaxations from its two sides gave the structures before and after it. Those could stop at 0.05 eV/Å, so either may be a shelf and no true minimum.", "top_above_the_reactants_eV": {"rev-vdW-DF2": 1.16, "r²SCAN+rVV10": 1.15, "optB88-vdW": 1.23, "RPBE": 1.29, "range": "0.14 eV, 12% of their mean size (0.08 eV without RPBE)"}, "top_above_the_free_molecule_eV": {"rev-vdW-DF2": -0.27, "r²SCAN+rVV10": -0.51, "optB88-vdW": -0.16, "RPBE": 0.63, "range": "1.14 eV, 290% of their mean size (0.35 eV without RPBE)", "signs": "differ, but only by RPBE's"}, "reaction_energy_eV": {"rev-vdW-DF2": 0.19, "r²SCAN+rVV10": -0.02, "optB88-vdW": 0.45, "RPBE": 0.47, "range": "0.49 eV, 173% of their mean size (0.47 eV without RPBE)", "signs": "too near zero to tell"}, "rates": {"about": "By transition-state theory, at kT/h over the highest in free energy of the top and the two sides, with no tunnelling, diffusion or count of equivalent paths. Where two fragments meet, a constant is per site, and is to be multiplied by both coverages. The adsorbate's atoms vibrate harmonically on a rigid slab, with imaginary modes and those under 50 cm⁻¹ raised to that, which understates the entropy of what is loosely bound.", "°C": [200, 300, 400], "forward": {"rev-vdW-DF2_zero_point_change_to_the_top_eV": -0.1, "rev-vdW-DF2_prefactor_over_the_top_at_300_°C_per_s": "2.2e+12", "log10_rate_constant_per_s": {"rev-vdW-DF2": [1.0, 3.0, 4.4], "r²SCAN+rVV10": [1.1, 3.1, 4.5], "optB88-vdW": [0.2, 2.4, 3.9], "RPBE": [-0.3, 1.9, 3.5], "range": [1.4, 1.2, 1.0], "range_without_RPBE": [0.9, 0.7, 0.6]}}, "backward": {"rev-vdW-DF2_zero_point_change_to_the_top_eV": 0.17, "rev-vdW-DF2_prefactor_over_the_top_at_300_°C_per_s": "7.8e+12", "log10_rate_constant_per_s": {"rev-vdW-DF2": [0.7, 2.8, 4.3], "r²SCAN+rVV10": [-1.4, 1.1, 2.8], "optB88-vdW": [2.8, 4.5, 5.8], "RPBE": [2.3, 4.2, 5.5], "range": [4.2, 3.4, 3.0], "range_without_RPBE": [4.2, 3.4, 3.0]}}, "from_the_gas": {"about": "Of an ideal gas that is trapped at every collision, and then either leaves or takes this step, on 15 sites a nm².", "collisions_per_site_and_s_at_10_Pa": [15000.0, 14000.0, 13000.0], "log10_chance_per_collision": {"rev-vdW-DF2": [-0.5, -0.9, -1.2], "r²SCAN+rVV10": [0.0, 0.0, -0.1], "optB88-vdW": [-1.5, -1.8, -2.0], "RPBE": [-9.9, -8.7, -7.9], "range": [9.9, 8.7, 7.8], "range_without_RPBE": [1.5, 1.8, 1.9]}}}, "in_rev-vdW-DF2": {"apart": {"C2H4*": "C to 1 Rh (×2)", "CH2*": "C to 4 Rh; H to 2 Rh"}, "along_the_path": {"before": {"eV_against_the_top_on_the_structures_mesh": -1.12, "parting_C1–C4_Å": 1.44, "bonded": "C to 2 Rh (×2)"}, "top": {"eV_against_the_top_on_the_structures_mesh": 0.0, "parting_C1–C4_Å": 2.04, "bonded": "C to 2 Rh (×2)"}, "after": {"eV_against_the_top_on_the_structures_mesh": -0.98, "parting_C1–C4_Å": 3.68, "bonded": "C to 4 Rh (×2); H to 2 Rh (×2)"}}, "at_the_top": {"bonds_to_the_slab_Å": {"C1–Rh(s)": [2.08, 2.09], "C4–Rh(s)": [2.08, 2.09]}, "own_bonds_Å": {"C1–H2": 1.1, "C1–H3": 1.1, "C4–H5": 1.1, "C4–H6": 1.1}, "bader_charge_e": -0.31, "bader_charges_e": {"C1": -0.27, "H2": 0.06, "H3": 0.05, "C4": -0.27, "H5": 0.05, "H6": 0.06}, "work_function_eV": {"clean": 5.37, "with_it": 4.97}, "d_band_centre_of_the_bonded_atoms_when_clean_eV": -1.69, "largest_move_of_a_slab_atom_Å": 0.17, "wavenumbers_cm-1": "471i 142 240 269 411 441 526 540 758 776 872 922 1272 1308 2911 2931 3000 3011", "structure_Å": "C1 0.00 0.00 1.71; H2 -0.72 0.63 2.26; H3 0.88 -0.22 2.33; C4 -1.44 -1.44 1.71; H5 -1.22 -2.32 2.33; H6 -2.08 -0.72 2.25; Rh(s) -0.04 -1.41 0.17; Rh(s) -0.01 1.30 0.07; Rh(s) -2.74 -1.44 0.07"}}, "notes": ["No barrier was sought between the gas and its adsorbed state."], "run_times": ["a search for a fragment's poses with the learned potential PET-MAD (86 atoms): 237 s on 16 vCPUs (AMD EPYC).", "a search for a step's saddles with the learned potential PET-MAD (86 atoms): 713 s on 16 vCPUs (AMD EPYC).", "rev-vdW-DF2 search for a saddle and its ends in our DFT code, with the learned potential PET-MAD choosing the steps (86 atoms): 1,865 s on 16 vCPUs (Intel Xeon).", "rev-vdW-DF2 relaxation of a slab in our DFT code (80 atoms): 67 s on 16 vCPUs (Intel Xeon).", "rev-vdW-DF2 single point on a slab in our DFT code, with a search for lower electronic states, 3 runs (80 to 86 atoms): 26 to 714 s each on 16 vCPUs (AMD EPYC, Intel Xeon).", "r²SCAN+rVV10 single point on a slab in our DFT code, with a search for lower electronic states, 2 runs (80 to 86 atoms): 173 to 309 s each on 16 vCPUs (AMD EPYC, Intel Xeon).", "optB88-vdW single point on a slab in our DFT code, with a search for lower electronic states, 2 runs (80 to 86 atoms): 98 to 137 s each on 16 vCPUs (Intel Xeon).", "RPBE single point on a slab in our DFT code, with a search for lower electronic states, 2 runs (80 to 86 atoms): 41 to 64 s each on 16 vCPUs (AMD EPYC, Intel Xeon).", "searches for saddles and their ends with a learned potential, and not DFT (86 atoms): 5 s on one shared H100.", "rev-vdW-DF2 force constants of an adsorbate by finite differences in our DFT code (86 atoms): 579 s on 16 vCPUs (AMD EPYC)."]}